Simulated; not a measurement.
{"material": "amorphous In₆₄Ge₃₀Sn₆ oxide", "nominal_atomic_percent": {"Ge": 11.19, "In": 23.88, "O": 62.69, "Sn": 2.24}, "how_its_cells_were_made": "The learned potential PET-MAD-S 1.6 cooled 6 melts of about 100 atoms (starting temperature 3500 to 3900 K) at 77 to 86 K/ps, with its pressure corrected to DFT's, to 45% of their starting temperature, and then to 300 K in a few ps. VASP, in r²SCAN+rVV10 without spin, then relaxed each glass's atoms and volume at 0 K. Springs kept the hot anions from pairing. So fast a quench leaves more disorder than a real glass has, and the composition may really crystallise or unmix.", "cell": "Number 1 of 6. One cell's values scatter about the glass's.", "atoms_in_the_cell": {"Ge": 11, "In": 24, "O": 62, "Sn": 2}, "structure": {"method": "A learned potential's quench, last relaxed in r²SCAN+rVV10 by our DFT code.", "cubic_cell_side_angstrom": 10.761, "positions_angstrom": {"Ge": [[0.8, 6.53, 3.87], [8.04, 1.33, 9.97], [3.26, 2.46, 2.37], [10.34, 4.78, 6.2], [8.54, 4.36, 1.7], [0.9, 10.19, 8.11], [3.59, 5.93, 10.03], [6.37, 0.56, 6.45], [7.51, 9.16, 1.9], [10.37, 10.16, 10.75], [4.67, 3.1, 5.82]], "In": [[7.88, 9.07, 8.35], [5.55, 6.09, 7.1], [2.48, 8.72, 0.26], [10.56, 7.05, 8.6], [4.45, 8.96, 8.43], [5.38, 3.57, 9.61], [9.93, 3.91, 9.55], [2.15, 1.93, 10.02], [2.45, 8.51, 6.17], [8.94, 7.93, 5.37], [1.47, 4.62, 1.19], [5.0, 7.18, 1.83], [9.82, 7.19, 0.98], [3.52, 5.32, 3.9], [3.89, 10.46, 3.45], [6.53, 1.57, 3.18], [7.08, 6.3, 9.96], [0.87, 9.68, 3.27], [10.14, 1.62, 2.28], [6.06, 8.63, 4.95], [2.23, 4.16, 7.5], [5.37, 0.44, 0.09], [9.29, 0.32, 5.23], [7.71, 3.45, 7.05]], "O": [[4.33, 9.51, 10.45], [10.34, 9.3, 4.82], [10.11, 3.57, 1.64], [7.32, 10.5, 9.85], [6.75, 7.81, 0.97], [0.3, 7.62, 2.63], [3.14, 6.75, 0.99], [4.06, 5.04, 8.36], [9.35, 4.7, 7.7], [8.18, 4.57, 0.02], [6.16, 4.41, 5.84], [9.87, 10.04, 8.96], [0.45, 8.46, 10.61], [6.68, 2.18, 10.75], [5.66, 2.21, 7.06], [0.38, 0.61, 6.87], [8.85, 7.32, 9.89], [8.47, 0.97, 3.34], [4.17, 1.92, 9.86], [0.34, 10.71, 1.55], [4.53, 1.29, 1.98], [9.5, 1.14, 0.18], [6.49, 10.57, 1.83], [1.3, 0.02, 9.82], [8.96, 7.59, 7.37], [5.62, 0.12, 4.86], [6.7, 4.73, 8.47], [4.51, 7.91, 6.41], [7.1, 6.8, 5.44], [0.78, 8.52, 7.47], [5.24, 5.54, 10.72], [2.32, 10.19, 4.9], [2.31, 7.07, 4.6], [2.74, 10.06, 7.7], [7.68, 9.71, 6.14], [2.64, 4.47, 10.27], [0.09, 5.59, 10.63], [3.66, 4.63, 5.81], [8.79, 4.23, 5.25], [1.81, 2.4, 1.29], [0.77, 3.49, 5.89], [3.58, 4.14, 2.18], [7.75, 8.64, 3.54], [5.11, 2.76, 4.17], [0.86, 5.73, 7.28], [3.05, 7.41, 9.23], [4.8, 8.6, 3.35], [9.07, 9.23, 1.09], [7.86, 1.52, 6.14], [8.6, 2.39, 8.72], [8.6, 5.92, 2.54], [3.13, 2.28, 6.58], [10.31, 6.26, 5.05], [1.38, 5.02, 3.23], [0.92, 3.02, 8.83], [2.75, 1.69, 3.83], [5.47, 5.88, 3.4], [5.86, 10.37, 7.79], [7.33, 3.63, 2.77], [0.19, 1.13, 4.16], [6.19, 7.62, 8.55], [2.6, 9.55, 2.13]], "Sn": [[1.61, 1.49, 5.51], [7.21, 5.16, 4.22]]}}, "density": {"method": "The volume that VASP's r²SCAN+rVV10 gave after the learned potential's quench.", "known_error": "It was 4% from the measured density (root mean square) in 45 oxide glasses and dense films.", "g_per_cm3": 6.38}, "thermal_conductivity": {"method": "Calculated by the harmonic theory of Allen and Feldman, in r²SCAN+rVV10 without spin, by our plane-wave PAW DFT code. That relaxed the cell's atoms again at its volume, to 0.003 eV/Å, and found its force constants by perturbation theory, at 500 eV and Γ. They were interpolated to 4×4×4 wavevectors, with the long-ranged forces of the Born charges. A mode's diffusivity sums its couplings to the others by the heat flux, and we gave that sum's delta function a Gaussian's standard deviation of 1.1 meV, which is four spacings of the lower half of the modes. The modes have Bose–Einstein statistics, and the structure is frozen at every temperature. Anharmonicity, the long free paths of sound waves, any electrons' heat and a film's interfaces are left out.", "known_error": "It usually reads low, and it failed its check on films. For about 55 bulk oxide glasses at room temperature, it gave a median 0.8 of the measured value, and 0.65 to 1.1 for eight in ten. About a quarter of those were measured as diffusivities, which we multiplied by our own heat capacities. For 19 oxide and nitride films the median was 0.8 too, but that range was 0.5 to 1.6, and it predicted the changes between one laboratory's films no better than assuming none. In–Zn and In–Ga–Zn oxides read 0.45 to 0.75, and no oxide of Hf or Zr could be checked. Other temperatures are nearly unchecked, and the cold values can be much lower still, as Si₃N₄'s was at 100 K.", "at_300_k_w_per_m_k": 0.752, "along_x_y_and_z_at_300_k_w_per_m_k": [0.807, 0.714, 0.734], "by_temperature_w_per_m_k": {"100 K": 0.425, "150 K": 0.558, "200 K": 0.648, "250 K": 0.709, "300 K": 0.752, "400 K": 0.803, "500 K": 0.831, "600 K": 0.847}}, "dielectric_response": {"method": "Perturbation theory in r²SCAN+rVV10 by our DFT code, on a shifted 2×2×2 mesh, with the ions' part from the harmonic modes at Γ. One soft mode can dominate that part in a cell.", "known_error": "These weren't themselves checked against measurements. In 356 oxide cells both constants were a median 2% above those of a method in VASP, whose static constant erred by about 25% against measured oxides. That one was 1.6 to 1.8 times too high for five of nine films with much La or Zr, and only 0.4 to 0.6 of the four highest measured constants, those of Nb₂O₅, SrTa₂O₆, LaLuO₃ and a bismuth borate.", "electronic_dielectric_constant": 4.19, "static_dielectric_constant": 15.4, "mean_born_charges_e": {"Ge": 3.54, "In": 3.34, "O": -2.06, "Sn": 4.3}}, "run_times": ["r²SCAN+rVV10 relaxation, perturbation theory with a field and Allen–Feldman sums in our DFT code (99 atoms): 684 s on 16 vCPUs (AMD EPYC)."]}